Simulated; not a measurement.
{"formula": "AgPbBrCl2", "space_group": "P2_1/m", "property": "Bader charges", "method": {"name": "r²SCAN+rVV10, with Bader's analysis of the density", "program": "our DFT code", "known_error": "In our tests on over 100 crystals, our DFT code's and VASP's mean charges of an element differed by 0.01 e in the median, and by about 0.3 e at most, in perchlorates, where our DFT code's match a calculation with all the electrons."}, "notes": ["A Bader charge is not an oxidation state: in a salt it's usually smaller, and in an alloy it also counts how the atoms share the space.", "Our own script averages the atoms' charges, and gives any maximum of the density on a bond between two like atoms of a non-metal or metalloid to those atoms.", "The values leave out spin–orbit coupling.", "The remaining notes are on the crystal's structure and ground state.", "r²SCAN+rVV10 puts Cu's and Ag's filled d levels too high, so such a compound's gap is typically 1 to 2 eV too narrow, and can close.", "With spin–orbit coupling a gap in r²SCAN+rVV10 is usually too narrow, so it needn't be nearer the real one than the gap without."], "caution": "The crystal's structure or ground state is in some doubt; see the notes after the results.", "structure": {"cell": {"a": 7.405, "b": 4.176, "c": 8.564, "beta": 91.47}, "sites": [["Ag", "2e", 0.0779, 0.25, 0.383], ["Pb", "2e", 0.3636, 0.25, 0.7962], ["Br", "2e", 0.7139, 0.25, 0.523], ["Cl", "2e", 0.3745, 0.25, 0.1252], ["Cl", "2e", 0.8866, 0.25, 0.1332]], "relaxed_in": "r²SCAN+rVV10", "starting_structure": "a calculated one from the Alexandria database"}, "values": {"mean_charges_e": {"Ag": 0.5, "Pb": 1.31, "Br": -0.54, "Cl": -0.63}, "mean_basin_volumes_Å3": {"Ag": 21.2, "Pb": 23.5, "Br": 31.0, "Cl": 28.2}}, "ground_state": {"method": "r²SCAN+rVV10", "program": "our DFT code", "energy_above_hull_meV_per_atom": 52, "magnetic_order": "none"}, "notes_on_the_results": {"notes": ["The remaining notes are on the crystal's structure and ground state.", "The crystal's relaxation moved far from the starting structure."]}, "run_times": {"this_property": ["Our DFT code, r²SCAN+rVV10 single point with Bader charges (10 atoms, 150 k-points): 16 s on 16 vCPUs (Intel Xeon)."]}}